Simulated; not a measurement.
{"formula": "CaAgCuF6", "space_group": "P-31c", "property": "refractive index and optical absorption", "method": {"name": "r²SCAN by independent particles, moved to HSE06's gap, without excitons, local fields, phonons or spin–orbit coupling", "program": "dft", "known_error": "We have no test on magnets, and in our tests on 54 other crystals with direct gaps over 1.2 eV, it missed the refractive index measured below the gap by 3% on average."}, "notes": ["HSE06 can hold up moments and open a false gap in a compound of more than divalent copper that is really a metal.", "The onsets share the error of HSE06's gap. In our tests on 44 magnetic insulators of 3d metals, HSE06 missed the measured gap, mostly an edge of absorption, by 0.7 eV on average, and was usually too wide.", "Coordinates of k are in the reciprocal axes of the conventional cell.", "The remaining notes are on the crystal's structure and ground state.", "r²SCAN can choose the wrong magnetic order, or give one to a crystal that really has none."], "caution": "Some of these results are doubtful; see the notes after them.", "structure": {"cell": {"a": 5.592, "c": 9.194}, "sites": [["Ag", "2b", 0, 0, 0], ["Ca", "2c", "1/3", "2/3", 0.25], ["Cu", "2d", "2/3", "1/3", 0.25], ["F", "12i", 0.0461, 0.3797, 0.6349]], "relaxed_in": "r²SCAN", "starting_structure": "a calculated one from the Alexandria database"}, "values": {"refractive_index_at_long_wavelengths": 2.36, "electronic_permittivity": 5.56, "refractive_index_at_589_nm": 0.47, "refractive_index_at_589_nm_by_polarisation": {"across c": 0.58, "along c": 0.26}, "birefringence_at_long_wavelengths": 0.07, "birefringence_at_589_nm": 0.317, "abbe_number": null, "onset_of_direct_absorption_at_1_per_μm_eV": 1.37, "onset_above_band_gap_eV": 0.0, "onset_of_direct_absorption_at_10_per_μm_eV": 1.53, "direct_absorption_at_589_nm_per_μm": 51, "efficiency_of_an_ideal_solar_cell_0.5_μm_thick_by_direct_absorption_percent": 28.5}, "ground_state": {"method": "r²SCAN", "program": "dft", "energy_above_hull_meV_per_atom": 65, "magnetic_order": "antiferromagnetic"}, "notes_on_the_results": {"notes": ["Every transition is moved up by 0.88 eV, which makes the least direct gap 1.37 eV, as in HSE06. That is also its band gap.", "The transition across r²SCAN's least direct gap, at a point near k = (0.33, 0.33, 0.25), is weak: its Kane energy 2|p|²/m is 0.06 eV, as a mean over polarisations (0.09 across c and 0.00 along c). No transition at that point up to 3.0 eV higher has a mean Kane energy of 1 eV.", "Some polarisation reaches 1 per μm at 1.37 eV, and at 1.51 eV all of them do, a spread of 0.13 eV. By axis, it is first reached at 1.37 eV across c and 1.51 eV along c.", "Up to 8 eV, the mean ε₂, smoothed, has 5 peaks, of which the lowest in energy and the most prominent are 19 at 1.8 eV, 1.7 at 2.7 eV, 1.0 at 4.2 eV and 2.2 at 6.0 eV.", "Light of 589 nm lies above the direct gap, so the index there is the real part of a complex one, which we haven't tested and which can change fast with the wavelength. The mean index doesn't rise from 656 nm to 486, where it is 2.26 and 1.11, so it has no Abbe number.", "The mean indices, the absorption, its onsets and the efficiency are from n and k averaged over the three principal polarisations, whose permittivities are the eigenvalues of the complex tensor. The electronic permittivity is the mean of those eigenvalues in the static limit, and so needn't be the mean index squared. At 589 nm the three polarisations have indices of 0.26, 0.58 and 0.58, and coefficients 4πk/λ of 51, 52 and 52 per μm. Where the polarisations differ much, a real film or powder can be far from their mean, depending on its grains' size and orientation. For the first polarisation, ε₁ is negative, and a flat face would reflect 86% of the light, so the coefficient says how fast light dies away inside the crystal, and not how much of a beam is absorbed. For the second and third polarisations, ε₁ is negative, and a flat face would reflect 72% of the light, so the coefficient says how fast light dies away inside the crystal, and not how much of a beam is absorbed. Strong transitions at lower photon energies push at least one polarisation's ε₁ near or below zero there. Local fields and those transitions' lifetimes would move and weaken that resonance, so the values at this wavelength are only rough.", "Sunlight (AM1.5G) offers 33.9 mA/cm² above the band gap of 1.37 eV, of which a film 500 nm thick on a mirror, with no reflection at its front, absorbs 28.9. With only the radiative loss of a perfect absorber with that gap, a film's efficiency would be 28.5%. That is as uncertain as the absorption near the edge.", "At photon energies where a polarisation has a negative ε₁ and an ε₂ under 0.05, it reflects light and hardly absorbs it, so its k counts as zero in the absorption, the onsets and the efficiency. That holds for a uniform film, and for these smeared lines, which have no far tails. Lines with tails could absorb much of that light, and so could a film of very fine grains, unless all three ε₁ are negative. Counting that k would raise the efficiency from 28.5 to 32.1%.", "The shift exceeds the gap that it corrects, so the strength of the absorption near the edge is uncertain. Where that absorption is strong, the index is uncertain too, even at long wavelengths. In a magnet one shift for all transitions is crude, and those within an ion's own shell, which colour many such crystals, are missing.", "The remaining notes are on the crystal's structure and ground state.", "Without a U, the gap in r²SCAN of a compound with moments on an open d shell can be several times too narrow."]}, "run_times": {"this_property": ["HSE06 single point with band energies (18 atoms, 48 k-points, bands at 5 k-points, spin-polarised): 2.4 min on 16 vCPUs (AMD EPYC).", "r²SCAN single point with independent-particle optics, 2 runs (18 atoms, 196 k-points, spin-polarised): 40 s (1 k-point for the optics, 32 empty bands) and 7.5 min (64 empty bands) on 16 vCPUs (AMD EPYC).", "Together these used 2.8 vCPU-hours."]}}